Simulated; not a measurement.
{"formula": "Co2MnSe4", "space_group": "Fd-3m", "property": "band gap", "method": {"name": "HSE06, without phonons or spin–orbit coupling", "program": "dft", "known_error": "In our tests on 44 magnetic insulators of 3d metals, HSE06 missed the measured gap, mostly an edge of absorption, by 0.7 eV on average, and was usually too wide."}, "notes": ["If this gap lies between the filled and the empty d levels of Co, HSE06 may overstate it, since in pyrite it sets such levels over 1 eV farther apart than GW does (Zhang and Jiang, 2021, Front. Chem. 9, 747972).", "HSE06's band edges were sought on its k-mesh, at points where the ground state's bands lie at or near their edges, and where its own levels pointed to a narrower gap. So a place that symmetry doesn't fix is usually taken from those bands, and is only rough.", "Coordinates of k are in the reciprocal axes of the conventional cell.", "The remaining notes are on the crystal's structure and ground state.", "r²SCAN can choose the wrong magnetic order, or give one to a crystal that really has none."], "structure": {"origin_choice": 2, "cell": {"a": 10.179}, "sites": [["Co", "16c", 0, 0, 0], ["Mn", "8b", 0.375, 0.375, 0.375], ["Se", "32e", 0.2349, 0.2349, 0.2349]], "relaxed_in": "r²SCAN", "starting_structure": "a calculated one from the Alexandria database"}, "values": {"band_gap_eV": 1.29, "gap_type": "indirect", "valence_top_at": "Γ", "conduction_bottom_at": "X", "least_direct_gap_eV": 1.95, "least_direct_gap_at": "near k = (0.67, 0, 0)"}, "ground_state": {"method": "r²SCAN", "program": "dft", "energy_above_hull_meV_per_atom": 28, "band_gap_eV": 0.75, "magnetic_order": "antiferromagnetic"}, "run_times": {"this_property": ["HSE06 single point with band energies (14 atoms, 3×3×3 k-mesh, bands at 4 k-points, spin-polarised): 99 s on 16 vCPUs (AMD EPYC)."]}}